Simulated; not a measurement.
{"formula": "LiNbO2", "space_group": "P6_3/mmc", "property": "point defect", "of": {"defect": "S on O's site"}, "method": {"name": "HSE06 supercell at one k-point, with the atoms held where r²SCAN left them after a search in PBEsol, and corrected for its size", "program": "VASP 6.6.1, with our DFT code for the band gap and the permittivities, and pydefect 0.10.1 for the correction", "known_error": "This sort of defect wasn't checked systematically, but donors' levels deeper than 0.1 eV were 0.3 eV from measured ones on average, and anion vacancies' 0.5 eV."}, "notes": ["Charges from +2 to −2 were calculated, in a supercell of 96 atoms whose images lie 10.1 Å apart. There, at one mean-value k-point, away from Γ, VASP relaxed 13 defect structures with PBEsol, and then, with r²SCAN, the best at each charge that the defect held. A relaxation stops, often at its first step in the second functional, once it is predicted to gain under 4 meV more in the first or 8 meV in the second, and that gain is counted. One that runs out of steps may have up to 50 meV left. The size correction (after Kumagai and Oba) uses a static permittivity of 8.8 to 17.8 by axis.", "VASP then ran HSE06 on one of the defect's structures and on the perfect cell, with the atoms held. Those are the states that were stable in r²SCAN or might become so, and the hybrid hasn't tested any other charge. The valence-band top is the perfect cell's highest level, moved by r²SCAN's step from its k-point to the true top, and the gap of 2.4 eV is HSE06's by our DFT code.", "An electron that might trap itself beside it wasn't sought. Only the nearest neighbours are listed, so longer bonds may be left out.", "In such a compound of Nb, HSE06's gap may be too wide as well as too narrow, and the levels' depths err with it.", "The remaining notes are on the crystal's structure and ground state.", "The gap in r²SCAN is typically 20 to 30% too narrow, by our tests."], "structure": {"cell": {"a": 2.903, "c": 10.436}, "sites": [["Li", "2a", 0, 0, 0], ["Nb", "2c", "1/3", "2/3", 0.25], ["O", "4f", "1/3", "2/3", 0.6232]], "relaxed_in": "r²SCAN", "starting_structure": "a measured one from the Crystallography Open Database"}, "values": {"host_band_gap_eV": 2.4, "stable_charges": [0], "transition_levels": []}, "ground_state": {"method": "r²SCAN", "program": "our DFT code", "energy_above_hull_meV_per_atom": 0, "magnetic_order": "none"}, "notes_on_the_results": {"notes": ["The defect is neutral at every Fermi level, with no level found in the gap. No positive state was found to be stable in the gap. No negative state was found to be stable in the gap.", "Counting from the valence-band top, the study from r²SCAN's energies, in the same gap, has no level in the gap.", "At a charge of 0, it has 3 Li at 2.24 Å and 3 Nb at 2.39 Å, where O had 3 Li at 2.11 Å and 3 Nb at 2.14 Å, and lies 0.3 Å off the site."]}, "run_times": {"this_property": ["Our DFT code, r²SCAN single point (8 atoms, 192 k-points): 3 s on 4 vCPUs (Intel Xeon).", "Our DFT code, HSE06 single point with band energies (8 atoms, 192 k-points, bands at 2 k-points): 14 s on 16 vCPUs (AMD EPYC).", "Our DFT code, r²SCAN single point with band energies (8 atoms, 300 k-points, bands at 4 k-points): 3 s on 4 vCPUs (Intel Xeon).", "Our DFT code, r²SCAN DFPT Γ-point phonons, permittivity and Born charges with their ground state (8 atoms, 243 k-points, 400-point k-mesh for the field's response in a reduced basis): 27 s on 16 vCPUs (AMD EPYC).", "pydefect, finite-size charge corrections, 20 runs: 2 to 5 s each on 4 vCPUs, summing to 57 s.", "Its runs, timed or not, include those on the perfect crystal, and the semilocal search for the defect's structures."]}}